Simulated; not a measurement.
{"material": "monolayer ZrNCl on Ru(11-20)", "family": "contacts to monolayer semiconductors", "design": {"channel": "ZrNCl", "contact": "Ru", "face": "(11-20)"}, "system": "monolayer ZrNCl on Ru(11-20)", "channel": "ZrNCl", "contact": "Ru", "contact_structure": "hcp", "contact_face": "(11-20)", "method": "One unstrained sheet on a slab of the contact, relaxed in r²SCAN+rVV10 by our DFT code, with 0.1 eV of Gaussian smearing, from a structure that the learned potential PET-MAD had chosen and relaxed. The free sheet's HSE06 band edges, with spin–orbit shifts from r²SCAN in VASP, are placed by the electrostatic potential at the sheet's innermost atoms. The values are the cells' weighted mean.", "check_against_measurements": {"summary": "Against published spectra of 18 monolayers on clean conductors (such as those of Bruix et al.), hole barriers were 0.20 eV off (root mean square, and 0.64 at worst), and the change from one channel to another 0.13 eV off, while three monolayer transistors' electron barriers (Xing et al. and Liu et al.) were 0.16 to 0.63 eV under the calculated ones. The change from one contact to another is much less sure: in those spectra it was 0.23 eV off, no better than predicting no change (0.20), and in devices, mostly of thicker flakes that were calculated as one sheet, it was 0.34 eV off against 0.42, a gain that rests on one laboratory's series, with only 5 of 14 large calculated changes measured at half their size or more. One more measured contact gave no result, as its relaxation didn't settle. A later comparison, with one spectrum each of MoSSe, WSSe, PtTe₂, phosphorene, arsenene and PbI₂ (such as that of Sakano et al.), was worse: their hole barriers were 0.38 eV off (0.73 for phosphorene), and a change of channel 0.41 eV, against 0.73 for predicting none. Beyond those, only the dichalcogenides of Mo and W, PtSe₂, InSe and GaSe were compared. The other properties, the metallic compounds and most of the other contacts weren't.", "properties": {"electron barrier": {"bar": "missed, with an error of 0.23 eV in a change of contact in spectra, against 0.20 for predicting no change, though it met the bar in devices and, over all the spectra, for a change of channel", "least_change_taken_as_resolved": "0.45 eV"}, "hole barrier": {"bar": "missed, with an error of 0.23 eV in a change of contact in spectra, against 0.20 for predicting no change, though it met the bar in devices and, over all the spectra, for a change of channel", "least_change_taken_as_resolved": "0.45 eV"}}, "failed": {"a barrier's change between two contacts, against spectra": "an error in a change of 0.23 eV, against a bar of 0.40 and 0.20 for predicting no change, though it beat that against devices"}}, "limits": "This is an ideal, clean and static contact to an undoped sheet, unlike a metal that is evaporated straight onto one. The free sheet's edges are moved rigidly, which leaves out the contact's screening of the gap and the mixing of their states. Barriers read from transistors can be far lower. Only pure Fe, Co and Ni have spin, and no charge density wave is looked for, though a contact's free top layer can relax into one. The sheet can shift one thin slab's work function by up to about 0.3 eV.", "caution": "Some of these results are doubtful; see the notes after them.", "definitions": "The electron barrier is the sheet's conduction edge less the Fermi level, and the hole barrier the Fermi level less its valence edge. The spacing is between the two facing planes of atoms. The work of separation parts the two without letting either relax.", "free_sheet": {"structure": "β", "lattice_A": [3.604, 3.604], "ionisation_energy_eV": 7.379, "electron_affinity_eV": 4.498}, "values": {"electron_barrier_eV": 0.009, "hole_barrier_eV": 2.873, "work_function_of_slab_underside_eV": 4.405, "vacuum_level_change_on_adding_sheet_eV": 0.227, "rigid_work_of_separation_J_per_m2": 0.845, "spacing_between_outer_planes_A": 2.455}, "cells": [{"contact_thickness": "6 planes", "contact_strains": [0.0208, -0.0292], "area_A2": 78.73, "weight": 0.5, "values": {"electron_barrier_eV": 0.012, "hole_barrier_eV": 2.869, "work_function_of_slab_underside_eV": 4.434, "vacuum_level_change_on_adding_sheet_eV": 0.2, "rigid_work_of_separation_J_per_m2": 0.829, "spacing_between_outer_planes_A": 2.466}, "largest_force_eV_per_A": 0.022, "structure_from_learned_potential": {"cell_A": [[-1.802, 9.363, 0.0], [-7.207, -6.242, 0.0], [0.0, 0.0, 29.357]], "symbols": ["Zr", "Zr", "N", "N", "Cl", "Cl", "Zr", "Zr", "N", "N", "Cl", "Cl", "Zr", "Zr", "N", "N", "Cl", "Cl", "Zr", "Zr", "N", "N", "Cl", "Cl", "Zr", "Zr", "N", "N", "Cl", "Cl", "Zr", "Zr", "N", "N", "Cl", "Cl", "Zr", "Zr", "N", "N", "Cl", "Cl", "Ru", "Ru", "Ru", "Ru", "Ru", "Ru", "Ru", "Ru", "Ru", "Ru", "Ru", "Ru", "Ru", "Ru", "Ru", "Ru", "Ru", "Ru", "Ru", "Ru", "Ru", "Ru", "Ru", "Ru", "Ru", "Ru", "Ru", "Ru", "Ru", "Ru", "Ru", "Ru", "Ru", "Ru", "Ru", "Ru", "Ru", "Ru", "Ru", "Ru", "Ru", "Ru", "Ru", "Ru", "Ru", "Ru", "Ru", "Ru"], "positions_A": [[-13.107, -2.358, 20.55], [-11.298, -1.327, 17.944], [-13.108, -2.366, 18.328], [-11.306, -1.329, 20.085], [-13.112, -0.283, 22.353], [-13.095, -0.277, 16.052], [-14.906, 0.766, 20.559], [-13.102, 1.803, 17.958], [-14.902, 0.767, 18.355], [-13.104, 1.804, 20.096], [-14.912, 2.848, 22.357], [-14.972, 2.849, 16.077], [-11.307, 0.757, 20.555], [-9.522, 1.8, 17.956], [-11.309, 0.752, 18.353], [-9.514, 1.804, 20.091], [-11.308, 2.846, 22.354], [-11.392, 2.84, 16.048], [-13.109, 3.886, 20.556], [-11.315, 4.921, 17.947], [-13.12, 3.885, 18.353], [-11.307, 4.92, 20.085], [-13.112, 5.963, 22.351], [-13.02, 5.978, 16.043], [-7.708, 0.77, 20.558], [-5.905, 1.8, 17.961], [-7.716, 0.775, 18.346], [-5.908, 1.804, 20.091], [-7.71, 2.845, 22.353], [-7.717, 2.864, 15.977], [-9.507, 3.884, 20.551], [-7.702, 4.928, 17.958], [-9.506, 3.877, 18.328], [-7.704, 4.921, 20.088], [-9.508, 5.962, 22.352], [-9.445, 5.977, 16.076], [-11.302, 7.003, 20.553], [-9.502, 8.051, 17.967], [-11.29, 7.002, 18.35], [-9.499, 8.052, 20.099], [-11.315, 9.085, 22.354], [-11.322, 9.092, 16.048], [0.022, 0.039, 13.578], [-3.542, -3.067, 13.593], [-2.722, 3.146, 13.584], [-6.208, 0.056, 13.588], [-6.479, 2.563, 13.585], [-2.908, 5.67, 13.603], [-7.459, -3.693, 13.591], [-3.722, -0.54, 13.59], [-5.4, -4.657, 12.331], [-1.762, -1.546, 12.299], [-0.88, 4.698, 12.323], [-4.487, 1.58, 12.302], [-4.694, 4.145, 12.298], [-8.26, 1.017, 12.33], [-5.573, -2.095, 12.326], [-1.969, 1.02, 12.297], [-3.604, -3.121, 10.971], [0.0, 0.0, 10.971], [-6.306, 0.0, 10.971], [-2.703, 3.121, 10.971], [-2.853, 5.722, 10.971], [-6.456, 2.601, 10.971], [-3.754, -0.52, 10.971], [-7.357, -3.641, 10.971], [-1.802, -1.56, 9.603], [-5.406, -4.681, 9.603], [-4.505, 1.56, 9.603], [-0.901, 4.681, 9.603], [-8.258, 1.04, 9.603], [-4.655, 4.161, 9.603], [-1.952, 1.04, 9.603], [-5.556, -2.081, 9.603], [0.0, 0.0, 8.241], [-3.604, -3.121, 8.241], [-2.703, 3.121, 8.241], [-6.306, 0.0, 8.241], [-6.456, 2.601, 8.241], [-2.853, 5.722, 8.241], [-7.357, -3.641, 8.241], [-3.754, -0.52, 8.241], [-5.406, -4.681, 7.0], [-1.802, -1.56, 7.0], [-0.901, 4.681, 7.0], [-4.505, 1.56, 7.0], [-4.655, 4.161, 7.0], [-8.258, 1.04, 7.0], [-5.556, -2.081, 7.0], [-1.952, 1.04, 7.0]]}, "structure_after_dft": {"cell_A": [[-1.802, 9.363, 0.0], [-7.207, -6.242, 0.0], [0.0, 0.0, 29.357]], "symbols": ["Zr", "Zr", "N", "N", "Cl", "Cl", "Zr", "Zr", "N", "N", "Cl", "Cl", "Zr", "Zr", "N", "N", "Cl", "Cl", "Zr", "Zr", "N", "N", "Cl", "Cl", "Zr", "Zr", "N", "N", "Cl", "Cl", "Zr", "Zr", "N", "N", "Cl", "Cl", "Zr", "Zr", "N", "N", "Cl", "Cl", "Ru", "Ru", "Ru", "Ru", "Ru", "Ru", "Ru", "Ru", "Ru", "Ru", "Ru", "Ru", "Ru", "Ru", "Ru", "Ru", "Ru", "Ru", "Ru", "Ru", "Ru", "Ru", "Ru", "Ru", "Ru", "Ru", "Ru", "Ru", "Ru", "Ru", "Ru", "Ru", "Ru", "Ru", "Ru", "Ru", "Ru", "Ru", "Ru", "Ru", "Ru", "Ru", "Ru", "Ru", "Ru", "Ru", "Ru", "Ru"], "positions_A": [[-13.111, -2.36, 20.55], [-11.298, -1.325, 17.963], [-13.108, -2.364, 18.351], [-11.307, -1.328, 20.108], [-13.113, -0.285, 22.36], [-13.09, -0.264, 16.082], [-14.91, 0.761, 20.554], [-13.102, 1.8, 17.975], [-14.907, 0.76, 18.366], [-13.108, 1.801, 20.116], [-14.912, 2.844, 22.363], [-14.959, 2.862, 16.073], [-11.308, 0.756, 20.56], [-9.519, 1.798, 17.969], [-11.31, 0.757, 18.381], [-9.51, 1.804, 20.11], [-11.307, 2.843, 22.362], [-11.38, 2.842, 16.076], [-13.113, 3.882, 20.558], [-11.318, 4.919, 17.961], [-13.123, 3.884, 18.372], [-11.311, 4.917, 20.106], [-13.113, 5.96, 22.36], [-13.033, 5.989, 16.071], [-7.709, 0.764, 20.556], [-5.907, 1.799, 17.973], [-7.716, 0.768, 18.363], [-5.909, 1.804, 20.109], [-7.707, 2.845, 22.36], [-7.707, 2.868, 15.995], [-9.509, 3.881, 20.549], [-7.704, 4.921, 17.961], [-9.51, 3.876, 18.348], [-7.707, 4.92, 20.101], [-9.506, 5.959, 22.358], [-9.471, 5.964, 16.073], [-11.305, 6.999, 20.554], [-9.503, 8.046, 17.973], [-11.294, 7.0, 18.373], [-9.501, 8.048, 20.113], [-11.308, 9.082, 22.362], [-11.328, 9.086, 16.083], [-0.056, -0.023, 13.585], [-3.639, -3.148, 13.603], [-2.821, 3.08, 13.607], [-6.312, -0.04, 13.598], [-6.406, 2.625, 13.587], [-2.813, 5.748, 13.604], [-7.35, -3.602, 13.598], [-3.634, -0.478, 13.606], [-5.4, -4.659, 12.303], [-1.767, -1.54, 12.275], [-0.883, 4.699, 12.291], [-4.494, 1.569, 12.285], [-4.69, 4.14, 12.275], [-8.263, 1.018, 12.304], [-5.572, -2.099, 12.291], [-1.964, 1.033, 12.282], [-3.604, -3.121, 10.965], [0.0, 0.0, 10.965], [-6.306, 0.0, 10.965], [-2.703, 3.121, 10.965], [-2.853, 5.722, 10.965], [-6.456, 2.601, 10.965], [-3.754, -0.52, 10.965], [-7.357, -3.641, 10.965], [-1.802, -1.56, 9.582], [-5.406, -4.681, 9.582], [-4.505, 1.56, 9.582], [-0.901, 4.681, 9.582], [-8.258, 1.04, 9.582], [-4.655, 4.161, 9.582], [-1.952, 1.04, 9.582], [-5.556, -2.081, 9.582], [0.0, 0.0, 8.233], [-3.604, -3.121, 8.233], [-2.703, 3.121, 8.233], [-6.306, 0.0, 8.233], [-6.456, 2.601, 8.233], [-2.853, 5.722, 8.233], [-7.357, -3.641, 8.233], [-3.754, -0.52, 8.233], [-5.406, -4.681, 6.958], [-1.802, -1.56, 6.958], [-0.901, 4.681, 6.958], [-4.505, 1.56, 6.958], [-4.655, 4.161, 6.958], [-8.258, 1.04, 6.958], [-5.556, -2.081, 6.958], [-1.952, 1.04, 6.958]]}}, {"contact_thickness": "7 planes", "contact_strains": [0.0208, -0.0292], "area_A2": 78.73, "weight": 0.5, "values": {"electron_barrier_eV": 0.005, "hole_barrier_eV": 2.876, "work_function_of_slab_underside_eV": 4.376, "vacuum_level_change_on_adding_sheet_eV": 0.253, "rigid_work_of_separation_J_per_m2": 0.861, "spacing_between_outer_planes_A": 2.444}, "largest_force_eV_per_A": 0.03, "structure_from_learned_potential": {"cell_A": [[-1.802, 9.363, 0.0], [-7.207, -6.242, 0.0], [0.0, 0.0, 30.709]], "symbols": ["Zr", "Zr", "N", "N", "Cl", "Cl", "Zr", "Zr", "N", "N", "Cl", "Cl", "Zr", "Zr", "N", "N", "Cl", "Cl", "Zr", "Zr", "N", "N", "Cl", "Cl", "Zr", "Zr", "N", "N", "Cl", "Cl", "Zr", "Zr", "N", "N", "Cl", "Cl", "Zr", "Zr", "N", "N", "Cl", "Cl", "Ru", "Ru", "Ru", "Ru", "Ru", "Ru", "Ru", "Ru", "Ru", "Ru", "Ru", "Ru", "Ru", "Ru", "Ru", "Ru", "Ru", "Ru", "Ru", "Ru", "Ru", "Ru", "Ru", "Ru", "Ru", "Ru", "Ru", "Ru", "Ru", "Ru", "Ru", "Ru", "Ru", "Ru", "Ru", "Ru", "Ru", "Ru", "Ru", "Ru", "Ru", "Ru", "Ru", "Ru", "Ru", "Ru", "Ru", "Ru", "Ru", "Ru", "Ru", "Ru", "Ru", "Ru", "Ru", "Ru"], "positions_A": [[-9.501, 0.762, 21.903], [-7.692, 1.794, 19.297], [-9.503, 0.755, 19.679], [-7.7, 1.792, 21.438], [-9.505, 2.836, 23.705], [-9.488, 2.846, 17.404], [-11.3, 3.887, 21.911], [-9.496, 4.924, 19.311], [-11.296, 3.889, 19.706], [-9.497, 4.924, 21.449], [-11.306, 5.966, 23.709], [-11.37, 5.972, 17.428], [-7.701, 3.878, 21.908], [-5.916, 4.921, 19.307], [-7.702, 3.873, 19.705], [-5.907, 4.925, 21.442], [-7.701, 5.966, 23.707], [-7.792, 5.961, 17.399], [-9.502, 7.006, 21.909], [-7.709, 8.043, 19.299], [-9.514, 7.006, 19.705], [-7.7, 8.041, 21.437], [-9.506, 9.081, 23.704], [-9.411, 9.1, 17.396], [-4.102, 3.891, 21.91], [-2.298, 4.92, 19.313], [-4.11, 3.898, 19.695], [-2.301, 4.923, 21.443], [-4.103, 5.964, 23.705], [-4.115, 5.99, 17.321], [-5.9, 7.005, 21.903], [-4.096, 8.05, 19.309], [-5.9, 6.998, 19.678], [-4.097, 8.043, 21.44], [-5.902, 9.082, 23.704], [-5.838, 9.098, 17.426], [-7.695, 10.124, 21.905], [-5.895, 11.172, 19.318], [-7.684, 10.124, 19.701], [-5.893, 11.174, 21.45], [-7.708, 12.204, 23.706], [-7.718, 12.212, 17.4], [0.056, 0.048, 14.958], [-3.587, -3.086, 14.943], [-2.608, 3.171, 14.952], [-6.338, 0.016, 14.951], [-6.506, 2.555, 14.967], [-2.87, 5.689, 14.95], [-7.314, -3.651, 14.956], [-3.852, -0.567, 14.953], [-5.369, -4.669, 13.657], [-1.799, -1.54, 13.689], [-0.886, 4.697, 13.659], [-4.487, 1.575, 13.682], [-4.654, 4.142, 13.688], [-8.293, 1.027, 13.656], [-5.568, -2.098, 13.654], [-1.965, 1.029, 13.684], [-3.604, -3.121, 12.336], [0.0, 0.0, 12.336], [-6.306, 0.0, 12.336], [-2.703, 3.121, 12.336], [-2.853, 5.722, 12.336], [-6.456, 2.601, 12.336], [-3.754, -0.52, 12.336], [-7.357, -3.641, 12.336], [-1.802, -1.56, 10.965], [-5.406, -4.681, 10.965], [-4.505, 1.56, 10.965], [-0.901, 4.681, 10.965], [-8.258, 1.04, 10.965], [-4.655, 4.161, 10.965], [-1.952, 1.04, 10.965], [-5.556, -2.081, 10.965], [0.0, 0.0, 9.592], [-3.604, -3.121, 9.592], [-2.703, 3.121, 9.592], [-6.306, 0.0, 9.592], [-6.456, 2.601, 9.592], [-2.853, 5.722, 9.592], [-7.357, -3.641, 9.592], [-3.754, -0.52, 9.592], [-5.406, -4.681, 8.252], [-1.802, -1.56, 8.252], [-0.901, 4.681, 8.252], [-4.505, 1.56, 8.252], [-4.655, 4.161, 8.252], [-8.258, 1.04, 8.252], [-5.556, -2.081, 8.252], [-1.952, 1.04, 8.252], [-3.604, -3.121, 7.0], [0.0, 0.0, 7.0], [-6.306, 0.0, 7.0], [-2.703, 3.121, 7.0], [-2.853, 5.722, 7.0], [-6.456, 2.601, 7.0], [-3.754, -0.52, 7.0], [-7.357, -3.641, 7.0]]}, "structure_after_dft": {"cell_A": [[-1.802, 9.363, 0.0], [-7.207, -6.242, 0.0], [0.0, 0.0, 30.709]], "symbols": ["Zr", "Zr", "N", "N", "Cl", "Cl", "Zr", "Zr", "N", "N", "Cl", "Cl", "Zr", "Zr", "N", "N", "Cl", "Cl", "Zr", "Zr", "N", "N", "Cl", "Cl", "Zr", "Zr", "N", "N", "Cl", "Cl", "Zr", "Zr", "N", "N", "Cl", "Cl", "Zr", "Zr", "N", "N", "Cl", "Cl", "Ru", "Ru", "Ru", "Ru", "Ru", "Ru", "Ru", "Ru", "Ru", "Ru", "Ru", "Ru", "Ru", "Ru", "Ru", "Ru", "Ru", "Ru", "Ru", "Ru", "Ru", "Ru", "Ru", "Ru", "Ru", "Ru", "Ru", "Ru", "Ru", "Ru", "Ru", "Ru", "Ru", "Ru", "Ru", "Ru", "Ru", "Ru", "Ru", "Ru", "Ru", "Ru", "Ru", "Ru", "Ru", "Ru", "Ru", "Ru", "Ru", "Ru", "Ru", "Ru", "Ru", "Ru", "Ru", "Ru"], "positions_A": [[-9.506, 0.762, 21.899], [-7.692, 1.797, 19.314], [-9.501, 0.757, 19.698], [-7.702, 1.793, 21.459], [-9.508, 2.836, 23.71], [-9.486, 2.86, 17.431], [-11.305, 3.882, 21.904], [-9.497, 4.921, 19.327], [-11.302, 3.882, 19.715], [-9.502, 4.923, 21.467], [-11.307, 5.966, 23.714], [-11.36, 5.988, 17.42], [-7.703, 3.877, 21.91], [-5.913, 4.918, 19.321], [-7.704, 3.88, 19.732], [-5.904, 4.925, 21.46], [-7.701, 5.964, 23.712], [-7.783, 5.96, 17.422], [-9.508, 7.003, 21.907], [-7.713, 8.04, 19.312], [-9.518, 7.006, 19.721], [-7.704, 8.038, 21.456], [-9.507, 9.081, 23.709], [-9.42, 9.114, 17.419], [-4.103, 3.886, 21.907], [-2.302, 4.92, 19.325], [-4.11, 3.891, 19.713], [-2.303, 4.926, 21.459], [-4.102, 5.966, 23.709], [-4.1, 5.99, 17.336], [-5.903, 7.002, 21.898], [-4.098, 8.042, 19.311], [-5.904, 6.997, 19.695], [-4.101, 8.041, 21.45], [-5.9, 9.08, 23.708], [-5.863, 9.084, 17.42], [-7.699, 10.121, 21.904], [-5.897, 11.167, 19.325], [-7.687, 10.121, 19.723], [-5.896, 11.17, 21.464], [-7.703, 12.204, 23.713], [-7.724, 12.206, 17.433], [-0.046, -0.031, 14.968], [-3.677, -3.161, 14.951], [-2.717, 3.062, 14.964], [-6.463, -0.076, 14.984], [-6.406, 2.631, 14.968], [-2.787, 5.763, 14.953], [-7.197, -3.562, 14.984], [-3.736, -0.462, 14.965], [-5.38, -4.67, 13.63], [-1.813, -1.549, 13.661], [-0.904, 4.675, 13.635], [-4.503, 1.568, 13.643], [-4.643, 4.15, 13.661], [-8.284, 1.029, 13.631], [-5.554, -2.074, 13.632], [-1.953, 1.033, 13.643], [-3.604, -3.121, 12.319], [0.0, 0.0, 12.319], [-6.306, 0.0, 12.319], [-2.703, 3.121, 12.319], [-2.853, 5.722, 12.319], [-6.456, 2.601, 12.319], [-3.754, -0.52, 12.319], [-7.357, -3.641, 12.319], [-1.802, -1.56, 10.955], [-5.406, -4.681, 10.955], [-4.505, 1.56, 10.955], [-0.901, 4.681, 10.955], [-8.258, 1.04, 10.955], [-4.655, 4.161, 10.955], [-1.952, 1.04, 10.955], [-5.556, -2.081, 10.955], [0.0, 0.0, 9.578], [-3.604, -3.121, 9.578], [-2.703, 3.121, 9.578], [-6.306, 0.0, 9.578], [-6.456, 2.601, 9.578], [-2.853, 5.722, 9.578], [-7.357, -3.641, 9.578], [-3.754, -0.52, 9.578], [-5.406, -4.681, 8.249], [-1.802, -1.56, 8.249], [-0.901, 4.681, 8.249], [-4.505, 1.56, 8.249], [-4.655, 4.161, 8.249], [-8.258, 1.04, 8.249], [-5.556, -2.081, 8.249], [-1.952, 1.04, 8.249], [-3.604, -3.121, 6.964], [0.0, 0.0, 6.964], [-6.306, 0.0, 6.964], [-2.703, 3.121, 6.964], [-2.853, 5.722, 6.964], [-6.456, 2.601, 6.964], [-3.754, -0.52, 6.964], [-7.357, -3.641, 6.964]]}}], "notes_on_the_results": {"known_limit": "For monolayer ZrNCl on Ru(11-20), the barriers depend on where in the sheet its HSE06 edges are lined up. If r²SCAN+rVV10's potential is read at the face that is away from the contact, in place of the innermost atoms, the electron barrier is about 0.12 eV higher, and the hole barrier as much lower, which is 4% of the sheet's gap. Which reading is the better is untested here, so that is an uncertainty, and not a correction. Both come from the same runs of our DFT code, and differ because the contact doesn't shift the potential evenly through the sheet.", "notes": ["in the slab's own method the sheet's conduction edge lies at −0.25 eV from the Fermi level, so with 0.1 eV of smearing electrons enter that band and hold the Fermi level there; the electron barrier uses HSE06's edge with its spin–orbit shift, which lies at +0.26 eV from that one", "some of the sheet's atoms lie about a bond's length from the contact's, so mixed states may lie in its gap"]}, "run_times": ["starting structure from the learned potential PET-MAD, 2 runs (90 to 98 atoms): 78 to 87 s each on 16 vCPUs (AMD EPYC).", "r²SCAN+rVV10 relaxation in our DFT code (90 atoms): 671 s on 16 vCPUs (Intel Xeon).", "r²SCAN+rVV10 single point in our DFT code, 2 runs (90 to 98 atoms): 147 to 169 s each on 60 vCPUs (AMD EPYC).", "r²SCAN+rVV10 single points on the whole and its two parts in our DFT code (90 atoms): 141 s on 16 vCPUs (AMD EPYC).", "r²SCAN+rVV10 relaxation in our DFT code (98 atoms): 529 s on 60 vCPUs (Intel Xeon).", "r²SCAN+rVV10 single points on the whole and its two parts in our DFT code (98 atoms): 93 s on 60 vCPUs (AMD EPYC)."]}